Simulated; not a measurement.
{"formula": "HgH2F5", "space_group": "P1", "property": "band gap", "method": {"name": "HSE06, without phonons or spin–orbit coupling, but for the values that name the coupling", "program": "dft", "known_error": "We have no test on such magnets, and in our tests on 44 magnetic insulators of 3d metals HSE06 missed the measured gap by 0.7 eV on average."}, "notes": ["Whether the gap is direct is judged in the zone of the magnetic cell, which is twice as large as the crystal's primitive cell and folds its bands.", "That is with the moments along c, and is only an estimate, since a magnet's band edges may be other states in the two methods.", "The remaining notes are on the crystal's structure and ground state.", "r²SCAN+rVV10 can choose the wrong magnetic order, or give one to a crystal that really has none."], "caution": "The crystal's structure or ground state is in some doubt; see the notes after the results.", "structure": {"cell": {"a": 4.906, "b": 5.049, "c": 5.038, "alpha": 70.43, "beta": 60.39, "gamma": 60.02}, "sites": [["Hg", "1a", 0, 0, 0], ["H", "1a", -0.003, 0.5063, 0.5009], ["H", "1a", 0.6061, 0.6741, 0.1182], ["F", "1a", 0.1106, 0.2327, 0.5512], ["F", "1a", 0.2893, 0.5958, 0.8305], ["F", "1a", 0.5233, 0.9036, 0.0519], ["F", "1a", 0.6977, 0.3819, 0.2241], ["F", "1a", 0.8908, 0.7573, 0.4589]], "relaxed_in": "r²SCAN+rVV10", "starting_structure": "a calculated one from the Alexandria database"}, "values": {"band_gap_eV": 2.26, "gap_type": "indirect", "least_direct_gap_eV": 2.33, "band_gap_with_spin_orbit_eV": 2.2, "sizes_of_the_largest_moments_within_atomic_spheres_μB": {"Hg": 0.33, "F": 0.27}}, "ground_state": {"method": "r²SCAN+rVV10", "program": "dft", "energy_above_hull_meV_per_atom": 81, "band_gap_eV": 0.96, "band_gap_with_spin_orbit_eV": 0.9, "magnetic_order": "antiferromagnetic", "kind_of_order_is_decided_in_this_method": false}, "notes_on_the_results": {"notes": ["The gap with spin–orbit coupling is HSE06's, less the 0.06 eV that the coupling takes from the gap in r²SCAN+rVV10 on this structure.", "The remaining notes are on the crystal's structure and ground state.", "The magnetic order is undecided, since the lowest states are too close to rank with confidence.", "The gap depends on the order: in r²SCAN+rVV10 and on the same k-points, another state, with a net moment of 1.0 μB per formula unit, has a gap that is 0.16 eV narrower."]}, "run_times": {"this_property": ["HSE06 single point with band energies (16 atoms, 40 k-points, bands at 7 k-points, spin-polarised): 69 s on 16 vCPUs (Intel Xeon)."]}}